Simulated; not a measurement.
{"series": "Core levels after adsorption of TiF4 on α-Al₂O₃(0001)", "what_changes": "how the surface is ended", "about": "These values are gathered from the members' own records, and the series may have further members that aren't given here. A pair of members is compared in the methods that have both. The methods disagree on it if two put it in opposite orders, each by more than any stated margin, and it's otherwise too close to tell if one is within that margin. Signs are counted likewise. A percentage is null where the mean size is within the margin. Agreement between methods doesn't show that they're right.", "quantities": [{"quantity": "F 1s binding energy from the clean face's vacuum level, in eV", "methods_and_checks": ["Plane-wave PAW DFT in VASP 6.6.1, as the difference of total energies with and without a core hole, corrected on a surface for the hole's periodic images. Each functional takes the same structure, which r²SCAN+rVV10 in our DFT code relaxed, mostly from a learned potential's proposal. Each element's binding energies are tied to one measured line, so the functionals' agreement on their size shows little, and it's their changes between members that test them. The runs have a frozen core, and on our test molecules r²SCAN's 2p shifts of Al, Si, P and S were on average 6 to 7% larger than all-electron PySCF's, by up to 0.6 eV, and some metals' were off by as large a share or more. A small shift whose initial- and final-state parts nearly cancel can be off by a larger one. A member with unlike atoms of an element gives the sort that its note names. Unless the quantity names an element, that atom can be of another element from one member to the next, as the one that binds comes first. Outside metals each face has its own zero, its vacuum level, so a change of binding energy between faces includes that of their potentials, and spectra wouldn't show it as it stands. Members can differ in their site and coverage, and their own records have the known errors."], "members": [{"member": "bare α-Al₂O₃(0001)", "note": "1s of F in TiF4, bonded to Ti, and to Al of the surface; its own record has a doubt; its sort is unchecked against measurements", "r²SCAN": 691.18, "HSE06": 691.17, "PBEsol": 691.14}, {"member": "hydroxylated α-Al₂O₃(0001), with 15.3 bridging OH per nm²", "note": "1s of F in TiF4, bonded to Ti; the mean of 2 at 689.10 and 2 at 689.48 in r²SCAN; its own record has a doubt; its sort is unchecked against measurements", "r²SCAN": 689.29, "HSE06": 689.29, "PBEsol": 689.27}], "agreement": {"margin": 0.1, "all methods": {"on_each_member's_sign": {"agree": 2, "disagree": 0}, "on_each_pair's_order": {"agree": 1, "disagree": 0}}, "HSE06 against r²SCAN": {"on_each_member's_sign": {"agree": 2, "disagree": 0}, "on_each_pair's_order": {"agree": 1, "disagree": 0}, "mean_difference": -0.005, "mean_absolute_difference_as_percent_of_the_mean_size": 0.0, "mean_absolute_difference_in_changes_between_members_as_percent_of_their_mean_size": 0.5}, "PBEsol against r²SCAN": {"on_each_member's_sign": {"agree": 2, "disagree": 0}, "on_each_pair's_order": {"agree": 1, "disagree": 0}, "mean_difference": -0.03, "mean_absolute_difference_as_percent_of_the_mean_size": 0.0, "mean_absolute_difference_in_changes_between_members_as_percent_of_their_mean_size": 1.1}}}, {"quantity": "shift from free TiF4's F bonded to Ti, in eV", "methods_and_checks": ["Plane-wave PAW DFT in VASP 6.6.1, as the difference of total energies with and without a core hole, corrected on a surface for the hole's periodic images. Each functional takes the same structure, which r²SCAN+rVV10 in our DFT code relaxed, mostly from a learned potential's proposal. Each element's binding energies are tied to one measured line, so the functionals' agreement on their size shows little, and it's their changes between members that test them. The runs have a frozen core, and on our test molecules r²SCAN's 2p shifts of Al, Si, P and S were on average 6 to 7% larger than all-electron PySCF's, by up to 0.6 eV, and some metals' were off by as large a share or more. A small shift whose initial- and final-state parts nearly cancel can be off by a larger one. A member with unlike atoms of an element gives the sort that its note names. Unless the quantity names an element, that atom can be of another element from one member to the next, as the one that binds comes first. Outside metals each face has its own zero, its vacuum level, so a change of binding energy between faces includes that of their potentials, and spectra wouldn't show it as it stands. Members can differ in their site and coverage, and their own records have the known errors."], "members": [{"member": "bare α-Al₂O₃(0001)", "note": "1s of F in TiF4, bonded to Ti, and to Al of the surface; counted from free TiF4's F bonded to Ti; its own record has a doubt; its sort is unchecked against measurements", "r²SCAN": -1.64, "HSE06": -1.69, "PBEsol": -1.67}, {"member": "hydroxylated α-Al₂O₃(0001), with 15.3 bridging OH per nm²", "note": "1s of F in TiF4, bonded to Ti; the mean of 2 at -3.72 and 2 at -3.34 in r²SCAN; counted from free TiF4's F bonded to Ti; its own record has a doubt; its sort is unchecked against measurements", "r²SCAN": -3.53, "HSE06": -3.56, "PBEsol": -3.54}], "agreement": {"margin": 0.1, "all methods": {"on_each_member's_sign": {"agree": 2, "disagree": 0}, "on_each_pair's_order": {"agree": 1, "disagree": 0}}, "HSE06 against r²SCAN": {"on_each_member's_sign": {"agree": 2, "disagree": 0}, "on_each_pair's_order": {"agree": 1, "disagree": 0}, "mean_difference": -0.04, "mean_absolute_difference_as_percent_of_the_mean_size": 1.5, "mean_absolute_difference_in_changes_between_members_as_percent_of_their_mean_size": 1.1}, "PBEsol against r²SCAN": {"on_each_member's_sign": {"agree": 2, "disagree": 0}, "on_each_pair's_order": {"agree": 1, "disagree": 0}, "mean_difference": -0.02, "mean_absolute_difference_as_percent_of_the_mean_size": 0.8, "mean_absolute_difference_in_changes_between_members_as_percent_of_their_mean_size": 1.1}}}, {"quantity": "shift from the substrate's own line, of a surface atom that the species has changed, in eV", "methods_and_checks": ["Plane-wave PAW DFT in VASP 6.6.1, as the difference of total energies with and without a core hole, corrected on a surface for the hole's periodic images. Each functional takes the same structure, which r²SCAN+rVV10 in our DFT code relaxed, mostly from a learned potential's proposal. Each element's binding energies are tied to one measured line, so the functionals' agreement on their size shows little, and it's their changes between members that test them. The runs have a frozen core, and on our test molecules r²SCAN's 2p shifts of Al, Si, P and S were on average 6 to 7% larger than all-electron PySCF's, by up to 0.6 eV, and some metals' were off by as large a share or more. A small shift whose initial- and final-state parts nearly cancel can be off by a larger one. A member with unlike atoms of an element gives the sort that its note names. Unless the quantity names an element, that atom can be of another element from one member to the next, as the one that binds comes first. Outside metals each face has its own zero, its vacuum level, so a change of binding energy between faces includes that of their potentials, and spectra wouldn't show it as it stands. Members can differ in their site and coverage, and their own records have the known errors."], "members": [{"member": "bare α-Al₂O₃(0001)", "note": "1s of surface O bonded to 3 Al, and to Ti of the species; its own record has a doubt; its sort is unchecked against measurements", "r²SCAN": 1.07, "HSE06": 1.16, "PBEsol": 1.03}, {"member": "hydroxylated α-Al₂O₃(0001), with 15.3 bridging OH per nm²", "note": "1s of surface O bonded to H and Al, and to Ti of the species; its own record has a doubt; its sort is unchecked against measurements", "r²SCAN": 2.35, "HSE06": 2.43, "PBEsol": 2.19}], "agreement": {"margin": 0.1, "all methods": {"on_each_member's_sign": {"agree": 2, "disagree": 0}, "on_each_pair's_order": {"agree": 1, "disagree": 0}}, "HSE06 against r²SCAN": {"on_each_member's_sign": {"agree": 2, "disagree": 0}, "on_each_pair's_order": {"agree": 1, "disagree": 0}, "mean_difference": 0.085, "mean_absolute_difference_as_percent_of_the_mean_size": 5.0, "mean_absolute_difference_in_changes_between_members_as_percent_of_their_mean_size": 0.8}, "PBEsol against r²SCAN": {"on_each_member's_sign": {"agree": 2, "disagree": 0}, "on_each_pair's_order": {"agree": 1, "disagree": 0}, "mean_difference": -0.1, "mean_absolute_difference_as_percent_of_the_mean_size": 5.8, "mean_absolute_difference_in_changes_between_members_as_percent_of_their_mean_size": 9.4}}}]}